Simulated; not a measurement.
{"formula": "C12H19NOZn", "space_group": "P-1", "property": "spin–orbit splittings at the band edges", "method": {"name": "r²SCAN with spin–orbit coupling", "program": "dft", "known_error": "In our tests on 11 semiconductors with no atom heavier than tellurium, r²SCAN's split-off energies were typically 5% under the measured ones (in Carrier and Wei, arXiv:cond-mat/0403409), while its gaps are usually too narrow, and its spin splittings have had only one test against measurement (Sakano et al., arXiv:1205.3005)."}, "notes": ["The bands, and so the gap, were made self-consistent with spin–orbit coupling, with no atom moved.", "The crystal has an inversion, which with time reversal keeps every level twofold, so no band's spins are split.", "Coordinates of k are in the reciprocal axes of the conventional cell.", "The remaining notes are on the crystal's structure and ground state.", "In a crystal of molecules, the gap in r²SCAN+rVV10 was typically 35 to 45% narrower than by G₀W₀ in our tests."], "structure": {"cell": {"a": 8.887, "b": 8.949, "c": 9.297, "alpha": 96.12, "beta": 114.89, "gamma": 114.07}, "sites": [["N", "2i", 0.1796, 0.4323, 0.2183], ["H", "2i", 0.0086, 0.2752, 0.7471], ["H", "2i", 0.0647, 0.1524, 0.3131], ["H", "2i", 0.1127, 0.788, 0.7492], ["H", "2i", 0.1303, 0.9288, 0.1218], ["H", "2i", 0.1352, 0.0049, 0.4293], ["H", "2i", 0.1543, 0.9761, 0.883], ["H", "2i", 0.1694, 0.2489, 0.6221], ["H", "2i", 0.1752, 0.5381, 0.6559], ["H", "2i", 0.19, 0.6915, 0.5546], ["H", "2i", 0.2547, 0.5839, 0.9254], ["H", "2i", 0.2938, 0.9636, 0.5894], ["H", "2i", 0.299, 0.1925, 0.79], ["H", "2i", 0.3414, 0.0213, 0.4302], ["H", "2i", 0.3409, 0.7672, 0.3352], ["H", "2i", 0.3965, 0.4105, 0.7931], ["H", "2i", 0.4048, 0.8113, 0.1819], ["H", "2i", 0.4268, 0.8451, 0.8711], ["H", "2i", 0.4512, 0.1263, 0.2409], ["H", "2i", 0.4625, 0.2783, 0.136], ["Zn", "2i", 0.3347, 0.52, 0.4847], ["C", "2i", 0.0197, 0.7946, 0.0477], ["C", "2i", 0.042, 0.2667, 0.1221], ["C", "2i", 0.0463, 0.8443, 0.7957], ["C", "2i", 0.0579, 0.3189, 0.88], ["C", "2i", 0.1946, 0.4906, 0.9786], ["C", "2i", 0.2523, 0.5442, 0.148], ["C", "2i", 0.2719, 0.6344, 0.6264], ["C", "2i", 0.2859, 0.0448, 0.5098], ["C", "2i", 0.3124, 0.2747, 0.7121], ["C", "2i", 0.3936, 0.7281, 0.2592], ["C", "2i", 0.4035, 0.2377, 0.6163], ["C", "2i", 0.4537, 0.7753, 0.7882], ["O", "2i", 0.4152, 0.3414, 0.5132]], "relaxed_in": "r²SCAN+rVV10", "starting_structure": "a measured one from the Crystallography Open Database"}, "values": {"r²SCAN_gap_without_the_coupling_eV": 2.54, "r²SCAN_gap_with_the_coupling_eV": 2.54, "valence_top_at": "zone-boundary point k = (0.5, 0, 0)", "conduction_bottom_at": "Γ", "valence_spin_splitting_meV": 0, "valence_spin_splitting_coefficient_α_eV_Å": 0, "conduction_spin_splitting_meV": 0, "conduction_spin_splitting_coefficient_α_eV_Å": 0}, "ground_state": {"method": "r²SCAN+rVV10", "program": "dft", "energy_above_hull_meV_per_atom": 121, "magnetic_order": "none"}, "notes_on_the_results": {"notes": ["Without the coupling, neither edge is a threefold level that lies clear of the other bands, so no split-off energy is given.", "The remaining notes are on the crystal's structure and ground state.", "Its volume ends 7% smaller than in the measured structure from which it began. The calculation leaves out thermal and zero-point expansion.", "The crystal's relaxation began in space group P1 with 68 atoms in the primitive cell, and ended within 0.03 Å of the higher symmetry of space group P-1."]}, "run_times": {"this_property": ["r²SCAN single point, 2 runs (68 atoms): 34 s (3×3×3 k-mesh) and 76 s (80 k-points) on 16 vCPUs (Intel Xeon).", "r²SCAN single point with band energies, 3 runs (68 atoms, 3×3×3 k-mesh): from 33 s (bands at 15 k-points) to 1.9 min (bands at 107 k-points) on 16 vCPUs (Intel Xeon), summing to 3.1 min.", "r²SCAN+SOC single point with band energies (68 atoms, 3×3×3 k-mesh, with a search for the band edges over many further k-points): 80 s on 16 vCPUs (Intel Xeon).", "Together these used 1.7 vCPU-hours."]}}